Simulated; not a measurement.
{"formula": "Ag2AlF6", "space_group": "P2_1/c", "property": "orbital make-up of the electronic states", "method": {"name": "r²SCAN, with Löwdin's projections of the states", "program": "our DFT code", "known_error": "In our tests on 61 crystals, our DFT code and VASP agreed within 0.05 eV on a centre and 1 point on a share nine times in ten, but another choice of orbitals often changes a share by 10 to 60% of itself, and typically moves a centre by 0.1 eV, or by 0.3 for an early metal's d and 0.7 for a metal's p."}, "notes": ["Our DFT code projects the states on free atoms' orbitals, made orthogonal by Löwdin's method, and our own script averages over energy, so counts and shares are approximate.", "A shell's centre is the mean energy of the middle 80% of its filled states, over all its element's atoms, and its marks are the means around their 10% and 90% points. Its count includes its share of the bonds, so a formally empty shell has one too.", "What a shell has below the lowest energy that is counted, as in the 2s bands of N, O and F, is left out, so its count can be short.", "Energies are from the Fermi level, and states are counted down to −12 eV. A shell may have gaps between its marks, so its centre is a mean and needn't be a level. Weight in a distant band can pull a mark far out, and the centre too.", "Densities of states are of both spins, and are converged to about 5%, except beside narrow peaks and in dips. Those at the Fermi level are averaged over about 0.1 eV, so beside a steep edge they take in its tail.", "The rest of the states lies in shells that aren't named, such as most elements' outer s, or in no orbital, as between the atoms. Most metals' empty p shells aren't projected on, so their neighbours' counts and shares take in part of that weight.", "The remaining notes are on the crystal's structure and ground state.", "Without a U, r²SCAN can turn an insulating oxide or halide with moments into a metal.", "r²SCAN can give a metal moments that are too large, or that the real one lacks, and can choose the wrong order."], "caution": "The crystal's structure or ground state is in some doubt; see the notes after the results.", "structure": {"cell": {"a": 5.518, "b": 5.588, "c": 9.699, "beta": 122.45}, "sites": [["Ag", "4e", 0.3162, 0.0843, 0.7884], ["Al", "2a", 0, 0, 0], ["F", "4e", 0.024, 0.1025, 0.1874], ["F", "4e", 0.2357, 0.7464, 0.6098], ["F", "4e", 0.3113, 0.1766, 0.053]], "relaxed_in": "r²SCAN", "starting_structure": "a calculated one from the Alexandria database"}, "values": {"filled_shells": {"Ag 4d": {"electrons_per_atom": 9.6, "centre_eV": -1.7, "lower_mark_eV": -4.2, "upper_mark_eV": -0.7}, "Al 3p": {"electrons_per_atom": 0.5, "centre_eV": -5.15, "lower_mark_eV": -5.7, "upper_mark_eV": -2.6}, "F 2p": {"electrons_per_atom": 5.7, "centre_eV": -4.02, "lower_mark_eV": -5.7, "upper_mark_eV": -1.9}}, "states_at_the_fermi_level_per_eV_per_atom": 0.19, "mean_states_per_eV_per_atom_in_ranges_from_the_fermi_level": {"−1.5 to 0 eV": 0.88, "−0.3 to 0 eV": 0.24, "0 to 0.3 eV": 0.29, "0 to 1.5 eV": 0.074}, "shares_at_the_fermi_level_percent": {"Ag 4d": 70, "F 2p": 28, "the rest": 2}, "states_at_the_fermi_level_per_eV_per_atom_of_its_element": {"Ag 4d": 0.58, "Al 3p": 0.006, "F 2p": 0.078}}, "ground_state": {"method": "r²SCAN", "program": "our DFT code", "energy_above_hull_meV_per_atom": 42, "magnetic_order": "ferromagnetic", "kind_of_order_is_decided_in_this_method": false}, "notes_on_the_results": {"notes": ["Within 1.5 eV of the Fermi level the density of states, per eV and atom and averaged over about 0.1 eV, is highest (1.96) at the lower end of that range. Within 1.5 eV of the Fermi level it is lowest (0.000) at the upper end of that range.", "The remaining notes are on the crystal's structure and ground state.", "The magnetic order is undecided, since the lowest states are too close to rank with confidence."]}, "run_times": {"this_property": ["Our DFT code, r²SCAN single point with density of states (18 atoms, 245 k-points, 1,152-point k-mesh for the density of states, spin-polarised): 1.7 min on 16 vCPUs (AMD EPYC)."]}}